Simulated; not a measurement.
{"property": "capture of carriers at a defect's level", "host": "zinc-blende ZnSe", "formula": "ZnSe", "space_group": "F-43m", "defect": "Ge on a site of Zn", "symbol": "Ge_Zn", "level": "(+1/0)", "series": ["Capture at the levels of Ge_Zn in zinc-blende ZnSe", "Capture at the (+1/0) level of Ge_Zn in zinc-blende ZnSe, alone and with a neighbouring defect", "Capture at the (+1/0) level of defects on a site of Zn in zinc-blende ZnSe", "Capture at the (+1/0) level of Ge on a cation's site, in several hosts"], "method": "Every value is calculated by DFT, and not measured, in our plane-wave PAW DFT code. Each is under its method's name: the screened hybrid HSE06; DD-r²SCAN, which is r²SCAN with a share of 1/ε∞ = 0.156 of unscreened exact exchange; the middle-range hybrid HISS; or plain r²SCAN, whose gap is too narrow. The cell has 216 sites, on r²SCAN's lattice, with one mean-value k-point and smooth cutoffs centred on 300 eV (HSE06 and HISS) and 360 eV (DD-r²SCAN and r²SCAN). The defect's runs and the band edges take large frozen cores for Se. Each charge's start came from a search of many sites, shapes and spins in r²SCAN and HSE06. HSE06 relaxed those starts. To find two states that a downhill path joins, one charge's structure is then given the other charge and relaxed. Each method relaxed both states at those spins, and followed each along the line through the minima, with closed shells kept unpolarised. Lower electronic states were searched for at both minima's structures, and not at the other points. The points take a looser SCF tolerance than the default, which moved a test's energy by under 0.2 meV. Where the carrier leaves its orbital on the defect, the difference of the two curves is extended as a straight line. Levels have Kumagai and Oba's correction (Phys. Rev. B 89, 195205), and count from that method's own band edges. The ions beyond the cell are added, as a second vibration that a point charge displaces, to the relaxation energies, Huang–Rhys factors, light, barriers and cross-sections. Cross-sections follow Alkauskas, Yan and Van de Walle (Phys. Rev. B 90, 075202), on each method's anharmonic curves. All take HSE06's electron–phonon coupling with the bands within 26 meV of the edge, uncorrected for the cell's charge, and a point charge's Sommerfeld factor at HSE06's harmonic mean mass. That analysis is by our own code. There is no spin–orbit coupling, dispersion term, vibrational entropy or narrowing of the gap by vibrations.", "lab_check": {"result": "This kind missed most of the marks that were set before it was compared with measurements. Only its levels passed. The figures are HSE06's, mostly for Si, Ge and GaN, and no gate oxide or silicon nitride was checked.", "levels": "Passed in HSE06 and DD-r²SCAN, and missed in the other two. 55 of 57 were found, and missed by 0.13 eV on average (10% of the gap), and by up to 0.67. DD-r²SCAN's missed by 0.13, HISS's by 0.18 and r²SCAN's by 0.28. Differences within a host missed by 0.14 eV, which is 90% of their mean size, though those over 0.2 eV had the right sign in 93% of pairs. The only three in oxides (Ga₂O₃ and ZnO) were all about 0.4 eV too shallow (34 to 71% of their depth). HSE06's gaps of GaN and AlN are 8% too narrow, and the other hybrids' 5 to 16% too wide. Oxides' gaps may be further off.", "relaxation_energies": "Missed. 20 were too large by 0.17 eV on average (53% of the measured mean), as an offset and not a factor, and the other hybrids' were larger still. In GaN about 0.07 eV of that comes from how the measured ones are defined. Changes within a host were good to 28%, and those over 0.1 eV had the right sign in 96% of pairs. Ten phonon energies were 37% too low, largely as they leave out the ions beyond the cell.", "light": "Missed. All 16 energies were too low, by 0.45 eV on average (17%; DD-r²SCAN's missed by 12% and HISS's by 11%) and by up to 1.3 in ZnO, though changes over 0.2 eV within a host all had the right sign. Ten widths in GaN were within 11% on average, but their order was unreliable.", "cross_sections": "Missed badly. 30 of 44 got a value. The 16 that release under three times their relaxation energy were off by a median factor of 10, and by up to 10⁵. The other 14 were off by a median factor of about 6,000, and by up to 10¹⁰ or more, nearly all too low, as were all 7 at attractive centres.", "barriers": "Missed. The cross-sections' own had a value for only 11, which missed by 0.02 eV on average, or as much as their size. Of the 16 classical barriers on the curves, 8 were under 0.1 eV, and the rest were 0.12 to 2.3 eV. So a high barrier or a small cross-section here doesn't show that the real capture is slow."}, "known_error": "A random sample, of 69 levels of 25 defects, was repeated in HSE06 in a cell about twice as large, at one k-point. In gaps over 2 eV the levels moved by 0.3% of the gap on average, the relaxation energies by 1.5% of their mean and the barriers by 5% of theirs. In narrower gaps those were 1.3%, 7% and 27%, the last mostly in a few cases. Cross-sections typically moved under twofold, but at worst by over 10⁵ (in Ge). By the later, fuller set of those repeats, about one in nine distances between the minima, and one in seven Huang–Rhys factors, moved by 10% or more. Searching 26 crossings in all coordinates changed their barriers by about 20% of their mean, and lowered 5 by over 0.1 eV. In a small cell, VASP's HSE06 repeated 172 sums of the two relaxation energies to 0.3% of their mean in the wider gaps, and to 0.5% in the narrower. In one more it ended in another electronic state, and was 55% higher. A barrier that rests on an extended curve is rough. Searching 47 defects again, with three times the random moves, found a state that was over 0.1 eV lower at 5 of their 154 stable charges (3%), all in oxides.", "definitions": "Q is the mass-weighted distance along the straight line from the higher charge's minimum (x = 0) to the lower's (x = 1). A charge's relaxation energy is its energy at the other's structure above its own minimum. Its phonon energy is from the cell's curvature along Q about that minimum, and its Huang–Rhys factor counts the phonons in its relaxation. A barrier on the curves is the least classical energy at which the two states meet, with the carrier at its band's edge. Tunnelling or a crossing off the line can make a real activation energy far lower, and a repulsive centre's field adds to it. Marcus's is (released − λ)²/4λ, for the mean relaxation energy λ, where the two are within twofold. A capture is inverted if it releases more than the final charge's relaxation energy. Light's energies are vertical ones, between the level and that band's edge. They're given where they lie in the gap and both charges keep the carrier on the defect, and don't show that it glows. A width is at half height, for a Gaussian. It takes one vibration along the line for all those in the cell, and so is narrower than they would give wherever soft and stiff ones both take part. A cross-section is for direct capture by many phonons alone, into one final structure, and is the coefficient over √(3kT/m), with the density-of-states mass. It leaves out capture through excited or hydrogen-like states, other vibrations, Auger capture and light, so a real one can be far larger. The carrier is taken to be in its band, though many oxides trap holes by themselves. A host's atom between the sites, with an empty site beside it, has sometimes just swung aside by about 1 Å, with its bonds whole. A small v is a vacancy.", "band_gap_eV": {"HSE06": 2.42, "DD-r²SCAN": 2.81, "HISS": 2.86, "r²SCAN": 1.87}, "level_above_valence_band_eV": {"HSE06": 1.3, "DD-r²SCAN": 1.46, "HISS": 1.53, "r²SCAN": 0.93}, "distance_between_the_minima_u½Å": {"HSE06": 2.92, "DD-r²SCAN": 2.97, "HISS": 3.04, "r²SCAN": 2.8}, "longest_move_of_an_atom_Å": {"HSE06": 0.14, "DD-r²SCAN": 0.14, "HISS": 0.15, "r²SCAN": 0.13}, "part_of_each_relaxation_energy_from_ions_beyond_the_cell_eV": 0.06, "states": [{"charge": 1, "net_spin_μB": 1, "structure_in_HSE06": "One Ge lies on a 4-fold site of Zn, with 4 Se at 2.53 to 2.54 Å.", "relaxation_energy_eV": {"HSE06": 0.41, "DD-r²SCAN": 0.43, "HISS": 0.46, "r²SCAN": 0.37}, "phonon_energy_meV": {"HSE06": 19, "DD-r²SCAN": 19, "HISS": 20, "r²SCAN": 19}, "Huang_Rhys_factor": {"HSE06": 20.0, "DD-r²SCAN": 21.0, "HISS": 22.0, "r²SCAN": 18.0}}, {"charge": 0, "net_spin_μB": 0, "structure_in_HSE06": "One Ge lies on a 4-fold site of Zn, with 4 Se at 2.66 to 2.67 Å.", "relaxation_energy_eV": {"HSE06": 0.45, "DD-r²SCAN": 0.47, "HISS": 0.51, "r²SCAN": 0.4}, "phonon_energy_meV": {"HSE06": 19, "DD-r²SCAN": 19, "HISS": 20, "r²SCAN": 19}, "Huang_Rhys_factor": {"HSE06": 22.0, "DD-r²SCAN": 23.0, "HISS": 25.0, "r²SCAN": 20.0}}], "electron_capture": {"reaction": "Ge_Zn(+1) + e⁻ → Ge_Zn(0)", "centre": "attractive", "energy_released_eV": {"HSE06": 1.12, "DD-r²SCAN": 1.35, "HISS": 1.34, "r²SCAN": 0.94}, "barrier_rests_on_an_extended_curve_in": "HSE06, DD-r²SCAN and HISS", "Marcus's_barrier_eV": {"HSE06": 0.27, "DD-r²SCAN": 0.45, "HISS": 0.37, "r²SCAN": 0.2}, "emitted_light_eV": {"HSE06": 0.67, "DD-r²SCAN": 0.88, "HISS": 0.82, "r²SCAN": 0.54}, "its_width_at_0_K_eV": {"HSE06": 0.23, "DD-r²SCAN": 0.24, "HISS": 0.25, "r²SCAN": 0.22}, "absorbed_light_that_frees_the_carrier_eV": {"HSE06": 1.53, "DD-r²SCAN": 1.77, "HISS": 1.8, "r²SCAN": 1.31}, "doubts_on_the_cross_section": "An attractive centre often captures much faster through its hydrogen-like states.", "direct_multiphonon_cross_section_at_300_K_cm²": {"HSE06": 2.1e-16, "DD-r²SCAN": 1.6e-18, "HISS": 1.7e-17, "r²SCAN": 1.5e-15}, "its_range_among_the_hybrids_in_decades": 2.1, "in_HSE06": {"coupling_eV_per_u½Å": 0.04, "coupling_taken_at": "Ge_Zn(0)", "Sommerfeld_factor_at_300_K": 6.3, "coefficient_at_300_K_cm³_per_s": 6.7e-09, "cross_section_cm²": {"150 K": 6.6e-18, "450 K": 1.2e-15}, "its_activation_energy_near_300_K_eV": 0.13}}, "hole_capture": {"reaction": "Ge_Zn(0) + h⁺ → Ge_Zn(+1)", "centre": "neutral", "energy_released_eV": {"HSE06": 1.3, "DD-r²SCAN": 1.46, "HISS": 1.53, "r²SCAN": 0.93}, "Marcus's_barrier_eV": {"HSE06": 0.44, "DD-r²SCAN": 0.57, "HISS": 0.55, "r²SCAN": 0.19}, "emitted_light_eV": {"HSE06": 0.89, "DD-r²SCAN": 1.04, "HISS": 1.06, "r²SCAN": 0.56}, "its_width_at_0_K_eV": {"HSE06": 0.21, "DD-r²SCAN": 0.21, "HISS": 0.22, "r²SCAN": 0.19}, "absorbed_light_that_frees_the_carrier_eV": {"HSE06": 1.76, "DD-r²SCAN": 1.93, "HISS": 2.04, "r²SCAN": 1.33}, "doubts_on_the_cross_section": "In HSE06 the capture releases over three times its relaxation energy, where one vibration gives far too little, and other routes usually take over. The coupling along the line is very weak, as it is where symmetry forbids it, so other vibrations, or a band just past the edge, may carry the capture.", "direct_multiphonon_cross_section_at_300_K_cm²": {"HSE06": "under 1e-24", "DD-r²SCAN": "under 1e-24", "HISS": "under 1e-24", "r²SCAN": 7.3e-21}, "in_HSE06": {"coupling_eV_per_u½Å": 0.0005, "coupling_taken_at": "Ge_Zn(+1)", "Sommerfeld_factor_at_300_K": 1.0}}, "agreement_between_methods": {"the_level_lies": {"in the gap's upper half": "HSE06, DD-r²SCAN and HISS", "in the gap's lower half": "r²SCAN"}, "the_lower_barrier_on_the_curves_is": {"the electron's": "HSE06, DD-r²SCAN, HISS and r²SCAN"}, "the_electron's_capture_is": {"inverted": "HSE06, DD-r²SCAN, HISS and r²SCAN"}, "the_hole's_capture_is": {"inverted": "HSE06, DD-r²SCAN, HISS and r²SCAN"}, "range_of_λ_among_the_hybrids_as_percent_of_its_mean": 12}, "atoms_in_HSE06": {"orbital_that_takes_the_carrier": "By Löwdin's projections at x = 0.5 and one k-point, which can make like atoms differ, it has 24% on Ge1 (mostly s), 15% on Se4 (mostly p), 15% on Se3 (mostly p), 15% on Se2 (mostly p) and 14% on Se1 (mostly p), and 3% on the half of the atoms that is furthest from the defect.", "bonds_and_near_distances_that_change_most_Å_from_+1_to_0": ["Se2–Ge1 2.536 → 2.668", "Se3–Ge1 2.536 → 2.669", "Se4–Ge1 2.537 → 2.669", "Se1–Ge1 2.532 → 2.661", "Zn1–Se3 2.499 → 2.440", "Zn2–Se2 2.499 → 2.440"], "columns": "atom | place at x = 0, in Å from the defect's middle | move to x = 1, in Å | moments at x = 0 and 1, in μB | Bader charges likewise", "nearest_atoms": ["Ge1 | 0.00 0.00 0.00 | 0.01 0.01 -0.01 | 0.17 0.00 | 0.90 0.81", "Se1 | -1.46 -1.46 1.46 | -0.06 -0.06 0.06 | 0.15 0.00 | -0.77 -0.84", "Se2 | -1.47 1.46 -1.46 | -0.09 0.08 -0.08 | 0.16 0.00 | -0.77 -0.84", "Se3 | 1.46 -1.47 -1.46 | 0.08 -0.09 -0.08 | 0.16 0.00 | -0.77 -0.84", "Se4 | 1.46 1.46 1.47 | 0.08 0.08 0.09 | 0.16 0.00 | -0.77 -0.84", "Zn1 | 2.88 -2.88 0.04 | 0.00 -0.01 -0.03 | 0.01 0.00 | 0.85 0.85", "Zn2 | -2.88 -0.04 -2.88 | -0.01 0.03 0.00 | 0.01 0.00 | 0.85 0.85"]}, "curves_in_HSE06": {"columns": "x | Q in u½Å | the cell's energy in eV above its own minimum, of Ge_Zn(+1) | of Ge_Zn(0). Brackets mark a point that the curve leaves out, as one charge's electrons are changing their state there or before it, and a dash one that wasn't obtained.", "points": ["-2.52 | -7.35 | 2.509 | –", "-1.81 | -5.28 | 1.383 | (2.767)", "-1.21 | -3.54 | 0.615 | (1.875)", "-0.61 | -1.79 | 0.151 | 1.030", "0.00 | 0.00 | 0.000 | 0.393", "0.25 | 0.73 | 0.023 | 0.219", "0.50 | 1.46 | 0.092 | 0.097", "0.75 | 2.19 | 0.202 | 0.024", "1.00 | 2.92 | 0.353 | 0.000", "1.60 | 4.68 | 0.866 | 0.134", "2.29 | 6.68 | 1.671 | 0.586", "3.01 | 8.80 | 2.756 | 1.382", "3.81 | 11.14 | (4.020) | 2.578"]}, "host_crystal": {"primitive_cell_Å": ["2.8333 -2.8333 0.0000", "-2.8333 0.0000 -2.8333", "2.8333 2.8333 0.0000"], "supercell_matrix": [[-3, 0, 3], [-3, 0, -3], [-3, -6, -3]], "nearest_image_Å": 17, "means_over_directions_in_r²SCAN": {"optical_permittivity": 6.41, "static_permittivity": 9.46, "mean_longitudinal_optical_phonon_meV": 31}, "masses_of_one_band_and_valley_in_HSE06": {"electron": {"density_of_states": 0.13, "harmonic_mean": 0.13}, "hole": {"density_of_states": 0.92, "harmonic_mean": 0.28}}}, "run_times": ["HSE06 relaxation and search for lower electronic states in our DFT code, 3 runs (216 atoms): 28 to 32 s each on one H100.", "HSE06 in our DFT code: both charges' relaxations, the points of both curves, and the searches for lower electronic states (216 atoms): 227 s on one H100.", "HSE06 relaxation of the perfect supercell, and band edges in the primitive cell, in our DFT code (216 atoms): 13 s on one H100.", "HSE06 electron–phonon couplings with the band edges in our DFT code (216 atoms): 174 s on one H100.", "DD-r²SCAN in our DFT code: both charges' relaxations, the points of both curves, and the searches for lower electronic states (216 atoms): 334 s on one H100.", "DD-r²SCAN relaxation of the perfect supercell, and band edges in the primitive cell, in our DFT code (216 atoms): 15 s on one H100.", "HISS in our DFT code: both charges' relaxations, the points of both curves, and the searches for lower electronic states (216 atoms): 326 s on one H100.", "HISS relaxation of the perfect supercell, and band edges in the primitive cell, in our DFT code (216 atoms): 26 s on one H100.", "r²SCAN in our DFT code: both charges' relaxations, the points of both curves, and the searches for lower electronic states (216 atoms): 1,733 s on 32 vCPUs (Intel Xeon 6975P-C).", "r²SCAN relaxation of the perfect supercell, and band edges in the primitive cell, in our DFT code (216 atoms): 143 s on 32 vCPUs (Intel Xeon)."]}